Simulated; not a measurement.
{"formula": "Sc4AuCSb", "space_group": "Cmcm", "property": "Bader charges", "method": {"name": "r²SCAN, with Bader's analysis of the density", "program": "our DFT code", "known_error": "In our tests on over 100 crystals, our DFT code's and VASP's mean charges of an element differed by 0.01 e in the median, and by about 0.3 e at most, in perchlorates, where our DFT code's match a calculation with all the electrons."}, "notes": ["A Bader charge is not an oxidation state: in a salt it's usually smaller, and in an alloy it also counts how the atoms share the space.", "Our own script averages the atoms' charges, and gives any maximum of the density on a bond between two like atoms of a non-metal or metalloid to those atoms.", "Electrons between the atoms, as in an electride, count as an atom's unless the density has a maximum there.", "The values leave out spin–orbit coupling."], "values": {"mean_charges_e": {"Sc": 1.59, "Au": -2.27, "C": -2.23, "Sb": -1.87}, "mean_basin_volumes_Å3": {"Sc": 11.7, "Au": 38.3, "C": 16.3, "Sb": 39.6}}, "structure": {"cell": {"a": 6.32, "b": 14.214, "c": 6.273}, "sites": [["Sc", "4c", 0, 0.0803, 0.25], ["Sc", "4c", 0, 0.4054, 0.25], ["Sc", "8d", 0.25, 0.25, 0], ["Au", "4c", 0, 0.8848, 0.25], ["C", "4c", 0, 0.2478, 0.25], ["Sb", "4c", 0, 0.6087, 0.25]], "relaxed_in": "r²SCAN", "starting_structure": "a calculated one from the Alexandria database"}, "ground_state": {"method": "r²SCAN", "program": "our DFT code", "energy_above_hull_meV_per_atom": 35, "magnetic_order": "none"}, "run_times": {"this_property": ["Our DFT code, r²SCAN single point with Bader charges (14 atoms, 320 k-points): 16 s on 16 vCPUs (AMD EPYC)."]}}